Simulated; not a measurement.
{"formula": "Zr2TiIr3", "space_group": "Immm", "property": "optical response and colour of a metal", "method": {"name": "r²SCAN", "program": "dft", "known_error": "In our tests on 21 metals, its reflectance near 633 nm missed the measured one by 4 percentage points in the median, but by 19 to 28 in copper, TiN and AuAl₂, and in an earlier test by 38 in VN."}, "notes": ["The spectrum is that of independent particles, without local fields or spin–orbit coupling. The free electrons' damping isn't calculated, but taken as 0.1 eV. The transitions between bands are smeared by 0.1 eV, and their lifetimes, which would smooth peaks and dips, are left out.", "A reflectance is a flat surface's at normal incidence, and the colour is that of its mirror reflection in daylight. They and ε are means over polarisations. The film is free-standing and has that mean ε, and the sunlight is AM1.5G. The sphere is far smaller than the wavelength, and a value for a range is a mean over photon energy.", "The lowest plasmon is taken as the first energy at which ε₁ rises through zero with an ε₂ under 2, or under 5 if that zero is sharp. The strongest peak of energy loss can lie far higher. Over 8 eV ε₁ often grazes zero, so the plasmon can be many eV wide, and another zero could have counted. Its energy hasn't been tested against measurement."], "structure": {"cell": {"a": 3.154, "b": 4.398, "c": 14.852}, "sites": [["Zr", "4i", 0, 0, 0.3267], ["Ti", "2b", 0, 0.5, 0.5], ["Ir", "2d", 0.5, 0, 0.5], ["Ir", "4i", 0, 0, 0.1388]], "relaxed_in": "r²SCAN", "starting_structure": "a guess, made by putting other elements into another crystal's structure, and relaxing or resizing it with learned potentials"}, "values": {"unscreened_plasma_energy_of_free_electrons_eV": 3.86, "least_unscreened_plasma_energy_over_polarisations_eV": 2.54, "polarisation_of_plasmon_and_onset": "along b", "lowest_plasmon_eV": 15.0, "interband_onset_eV": null, "reflectance_percent": {"450 nm": 54, "550 nm": 52, "633 nm": 51, "650 nm": 52}, "permittivity_at_633_nm": {"ε1": 11, "ε2": 23}, "interband_ε2": {"0.5 eV": 32, "0.75 eV": 39, "1 eV": 33, "1.25 eV": 27, "1.5 eV": 25, "2 eV": 22, "3 eV": 20, "5 eV": 16}, "colour_CIELAB": {"L*": 77, "a*": -1, "b*": -1, "C*": 1}, "sunlight_absorbed_by_an_opaque_piece_percent": 45, "daylight_through_a_10_nm_film_percent": 18, "width_of_hyperbolic_range_eV": 0.0, "absorption_of_a_small_sphere_in_water_um2_per_um3": {"400 to 700 nm": 9.4, "700 to 1350 nm": 4.1}, "mean_interband_ε2_from_800_to_2500_nm": 32}, "ground_state": {"method": "r²SCAN", "program": "dft", "energy_above_hull_meV_per_atom": 0, "magnetic_order": "none"}, "notes_on_the_results": {"notes": ["The free electrons' plasma energy is 3.86 eV (4.3 along a, 4.5 along b and 2.5 along c). The plasmon is given for light polarised along b, where the crystal conducts best. That polarisation's ε₁ first rises through zero at 1.00 eV, but with an ε₂ of 20 that is too damped to count as a plasmon. The lowest zero that is sharp, or has little loss, is the plasmon at 15.00 eV.", "Up to 8 eV, the mean ε₂ of the transitions between bands has a local peak of 39 at 0.7 eV. For light polarised along b, the ε₂ of the transitions between bands is already over 1 at 0.3 eV, the lowest energy that is looked at, so no onset is given. A clear window, in which it stays under 1 just above the plasmon, is looked for only where the plasmon lies under 5 eV.", "At 633 nm, depending on the polarisation, it reflects 53% along a, 53% along b and 48% along c, a contrast of 5 points.", "The absorption of a small sphere of it in water has no strong, clear peak between 0.5 and 5 eV, but rises to 34 μm² per μm³ by 5 eV. The sphere's plasmon needs ε₁ near −3.5 and a small ε₂.", "From 0.37 eV to 1.51 eV, ε₁ is negative for one polarisation and positive for another, and that is the widest of several such stretches. But to count as hyperbolic it has to be larger in size than ε₂ in both, and no such range is 0.05 eV wide. Within that stretch it comes nearest at 0.84 eV, where ε is 9.6 + 66i along a, −13 + 31i along b and 26 + 21i along c."]}, "run_times": {"this_property": ["r²SCAN single point with independent-particle optics (6 atoms, 560 k-points, 140-point k-mesh for the optics, 106 bands, k·p interpolation between the k-points): 82 s on 4 vCPUs (AMD EPYC)."]}}